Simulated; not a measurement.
{"formula": "TiS", "space_group": "P-6m2", "property": "Seebeck coefficient against doping and temperature", "of": {"carriers": "holes"}, "method": {"name": "Boltzmann equation at a constant relaxation time, on r²SCAN's bands with spin–orbit coupling", "program": "The DFT code and BoltzTraP2 26.3.1", "known_error": "In our tests on six undoped semimetals at 300 K, it had the wrong sign in four, and missed the measured coefficients by 9 to 177 μV/K. Our only test on a doped crystal whose bands overlap by over 0.1 eV in r²SCAN was Cu₃SbSe₄, which is really a semiconductor, and there it missed measured coefficients by up to 340 μV/K."}, "notes": ["BoltzTraP2 interpolated the bands from 369 k-points that symmetry leaves distinct, and misses further points near the edges by about 2 meV.", "Each mass is that of one parabolic band with as many holes and the same conductivity or Seebeck coefficient. Those are of the holes alone, and count the undoped crystal's own among them.", "The values without an axis are for grains of all orientations side by side.", "While one sign of carrier conducts, the coefficient depends on how the relaxation time changes with energy, and not on its length. The second set of values has scattering in proportion to the density of states, which in doped crystals missed measurements by more, nearly always falling short, and sometimes had the wrong sign. Among undoped semimetals it had the measured sign in CoSi, NbP, NbAs and TaAs, but on r²SCAN's bands not in Fe₂VAl.", "Doping only moves the Fermi level in the static crystal's bands, which is crude at 10²¹ per cm³. Phonon drag and polarons are left out, and whether the crystal can be so doped or so heated isn't calculated."], "caution": "Some of these results are doubtful; see the notes after them.", "values": {"net_doping_per_cm3": [1e+18, 1e+19, 1e+20, 1e+21], "seebeck_coefficient_microvolt_per_K": {"300 K": [12, 12, 14, 32], "600 K": [28, 28, 32, 54], "900 K": [32, 33, 37, 67]}, "seebeck_coefficient_with_scattering_by_density_of_states_microvolt_per_K": {"300 K": [22, 23, 25, 17], "600 K": [33, 33, 34, 26], "900 K": [30, 30, 30, 25]}, "seebeck_coefficient_by_axis_microvolt_per_K": {"a": {"300 K": [14, 15, 17, 41], "600 K": [35, 36, 40, 68], "900 K": [46, 47, 52, 83]}, "c": {"300 K": [8, 8, 9, 13], "600 K": [13, 13, 15, 22], "900 K": [1, 1, 4, 22]}}, "conductivity_over_relaxation_time_1e18_per_ohm_m_s": {"300 K": [35, 35, 35, 49], "600 K": [39, 39, 40, 52], "900 K": [45, 46, 46, 56]}, "conductivity_over_relaxation_time_by_axis_1e18_per_ohm_m_s": {"a": {"300 K": [33, 33, 34, 52], "600 K": [39, 39, 39, 56], "900 K": [47, 47, 48, 61]}, "c": {"300 K": [38, 38, 39, 45], "600 K": [39, 39, 40, 45], "900 K": [42, 42, 43, 46]}}, "undoped_seebeck_coefficient_microvolt_per_K": {"300 K": 12, "600 K": 28, "900 K": 32}, "undoped_seebeck_coefficient_with_scattering_by_density_of_states_microvolt_per_K": {"300 K": 22, "600 K": 33, "900 K": 30}, "undoped_seebeck_coefficient_by_axis_microvolt_per_K": {"a": {"300 K": 14, "600 K": 35, "900 K": 46}, "c": {"300 K": 8, "600 K": 13, "900 K": 1}}, "undoped_conductivity_over_relaxation_time_1e18_per_ohm_m_s": {"300 K": 35, "600 K": 39, "900 K": 45}, "undoped_conductivity_over_relaxation_time_by_axis_1e18_per_ohm_m_s": {"a": {"300 K": 33, "600 K": 39, "900 K": 47}, "c": {"300 K": 38, "600 K": 39, "900 K": 42}}, "undoped_carriers_of_each_sign_per_cm3": {"300 K": 4.2e+20, "600 K": 5.2e+20, "900 K": 7e+20}, "fermi_level_below_the_valence_band_top_eV": {"300 K": [0.21, 0.22, 0.22, 0.32], "600 K": [0.22, 0.22, 0.23, 0.32], "900 K": [0.22, 0.22, 0.23, 0.3]}, "conductivity_mass_in_electron_masses": {"300 K": [0.42, 0.42, 0.43, 0.59], "600 K": [0.49, 0.49, 0.5, 0.64], "900 K": [0.6, 0.6, 0.61, 0.72]}, "seebeck_mass_in_electron_masses": {"300 K": [0.79, 0.79, 0.81, 1.2], "600 K": [0.95, 0.96, 0.98, 1.3], "900 K": [1.2, 1.2, 1.2, 1.5]}, "highest_power_factor_over_relaxation_time_1e10_W_per_m_K2_s": {"300 K": 5.2, "600 K": 15, "900 K": 25}, "doping_at_that_power_factor_per_cm3": {"300 K": 1e+21, "600 K": 1e+21, "900 K": 1e+21}, "seebeck_coefficient_at_that_power_factor_microvolt_per_K": {"300 K": 32, "600 K": 54, "900 K": 67}, "overlap_of_these_bands_eV": 0.28}, "structure": {"cell": {"a": 3.266, "c": 3.212}, "sites": [["Ti", "1a", 0, 0, 0], ["S", "1d", "1/3", "2/3", 0.5]], "relaxed_in": "r²SCAN", "starting_structure": "a calculated one from the Materials Project"}, "ground_state": {"method": "r²SCAN", "program": "dft", "energy_above_hull_meV_per_atom": 0, "magnetic_order": "none"}, "notes_on_the_results": {"notes": ["The undoped crystal's own electrons and holes change the coefficient by 10 μV/K or more up to 10²⁰ per cm³ at 300 K, up to 10²¹ at 600 K and up to 10²¹ at 900 K, and the second set's often at heavier doping and lower temperature too. Those values hang on the overlap, and on giving electrons and holes the same relaxation time. r²SCAN can close a real gap. HSE06 gives these bands no gap.", "The bands have an overlap of 0.28 eV, against an overlap of 0.28 eV without spin–orbit coupling. A narrow gap or an overlap can change much with the method, and these results with it.", "Within 0.3 eV of their top, the valence bands have maxima at a point near k = (0.3, 0.29, 0) (6 valleys, with one spin), at a point near k = (0.3, 0.3, 0) (6 valleys, with one spin, 0.02 eV lower), at a point near k = (0, 0, 0.26) (2 valleys, 0.04 eV lower) and at A (one valley, with one spin, 0.29 eV lower). Here k is in the reciprocal axes of the conventional cell. Valleys with a barrier of under 15 meV between them count as one. Where the coupling parts the spins, a valley that is named for a point may lie beside it.", "If the real crystal has a gap, even HSE06 may leave it too narrow or closed, since the structure was relaxed without one, which can move the bonds that set it.", "The undoped values hang on the overlap, and the coefficient above all on the assumption that electrons and holes have the same relaxation time.", "The highest power factor is sought among the dopings of 10¹⁷ to 10²¹ per cm³ that give the coefficient the carriers' own sign, and leave the Fermi level within 0.5 eV of the overlap. At 300, 600 and 900 K it is still rising at one of those limits. At 300, 600 and 900 K its coefficient is under 100 μV/K in size, so the carriers' own conduction of heat would leave a poor thermoelectric."]}, "run_times": {"this_property": ["r²SCAN+SOC single point with band energies, 3 runs (2 atoms, 13×13×13 k-mesh): from 20 s (bands at 122 k-points) to 27 s (bands at 133 k-points) on 4 vCPUs, summing to 72 s.", "BoltzTraP2, band interpolation and Boltzmann transport (2 atoms, 8 bands, 369 irreducible k-points): 16 s on 4 vCPUs (Intel Xeon).", "BoltzTraP2, band interpolation and search for valleys (2 atoms, 8 bands, 369 irreducible k-points): 10 s on 4 vCPUs (Intel Xeon).", "Together these used 6.5 vCPU-minutes."]}}